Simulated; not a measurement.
{"formula": "La4NiCu3", "space_group": "Pmm2", "property": "magnetic ground state among collinear orders", "method": {"name": "r²SCAN", "program": "dft", "known_error": "On metals of V to Ni other than oxides and halides in our tests, it told rightly whether a magnet has a net moment or is an antiferromagnet in 82 of 96, made strong magnets' net moments 14% too large on average, and gave moments to 13 of 22 that have no magnetic order. Its competing phases and elements may have used any of our builds. Put on one zero, their energies agreed within 0.13 meV per atom in nine of ten, but about one magnetic run in fifty ended in another state."}, "notes": ["The moments are spins alone, and a site's is that within a sphere whose radius is about 0.4 of its atom's shortest bond.", "A label such as La1 counts that element's sites, in the structure's order.", "The polarisation is averaged over about 0.1 eV."], "caution": "Some of these results are doubtful; see the notes after them.", "structure": {"cell": {"a": 3.961, "b": 4.564, "c": 10.818}, "sites": [["La", "1a", 0, 0, 0], ["La", "1b", 0, 0.5, 0.2898], ["La", "1c", 0.5, 0, 0.5203], ["La", "1d", 0.5, 0.5, 0.789], ["Ni", "1a", 0, 0, 0.7102], ["Cu", "1b", 0, 0.5, 0.5885], ["Cu", "1c", 0.5, 0, 0.2081], ["Cu", "1d", 0.5, 0.5, 0.0851]], "relaxed_in": "r²SCAN", "starting_structure": "a calculated one from the Alexandria database"}, "values": {"magnetic_order": "ferrimagnetic", "kind_of_order_is_decided_in_this_method": false, "net_moment_μB_per_formula_unit": 0.05, "magnetisation_T": 0.003, "site_moments_μB": {"La1": 0.07, "La2": -0.06, "La3": -0.05, "La4": 0.05, "Ni": 0.07, "Cu1": -0.01, "Cu2": -0.01, "Cu3": 0.01}, "spin_polarisation_at_fermi_level_percent": 0, "list_of_orders": [{"order": "the ground state's order (spins opposed in all of the La3–Ni pairs at 2.87 Å and all of the La1–La2 pairs at 3.87 Å)", "energy_meV_per_magnetic_atom": -1.8}, {"order": "spins opposed in all of the La1–La2 pairs at 3.87 Å", "energy_meV_per_magnetic_atom": -1.6}, {"order": "an opposed order", "energy_meV_per_magnetic_atom": -1.1}, {"order": "parallel spins", "energy_meV_per_magnetic_atom": 0}]}, "ground_state": {"method": "r²SCAN", "program": "dft", "energy_above_hull_meV_per_atom": 18}, "notes_on_the_results": {"notes": ["Another order lies about as low in the rougher runs, and the net moment is small, so the kind of order isn't decided.", "By their coarse meshes of k-points, the list's energies can be several meV off.", "Another structure of this formula, one built by analogy with a form of Nd₄NiCu₃, in space group Pm, lies 9 meV per atom below the crystal.", "Spins are opposed in all of the La3–Ni pairs at 2.85 Å and in none of the La1–Ni pairs at 3.14 Å. Each spin is spread over several atoms or lies between them. The spin density's absolute value adds up to 1.10 μB per formula unit, and the moments within atomic spheres, without their signs, to 0.33. The state that counts as parallel spins has a net moment of 0.66 μB per formula unit, though part of that state's own spin density is opposed, so that its absolute value adds up to 1.00. DFT often gives a metal weak moments that the real one lacks, so this one's may not be real.", "This is the lowest state found from 23 collinear starts. The list's distances and energies, per La or Ni atom, are from rougher runs with fewer k-points, on the structure relaxed from parallel spins. With the two compared states relaxed and with the full k-points, this state lies 1.2 meV per La or Ni atom below parallel spins. Most of the moment lies outside the spheres of the atoms that count as magnetic, so these energies aren't couplings between those atoms' spins. The list leaves out the starts that lost their opposed spins, or that were compared only on other k-points, and some higher states."]}}